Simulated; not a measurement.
{"material": "amorphous SiO₂/largely crystalline HfO₂ with an oxide layer of 75% Ta and 25% Zr", "family": "dipole layers between amorphous silica and largely crystalline hafnia", "design": {"dopant": "Zr", "codopant": "Ta", "share": 75}, "added_cations_1e14_per_cm2": {"Ta": 5.44, "Zr": 1.81}, "method": "Learned potentials made this structure. NEP89 quenched the two films, and PET-MAD relaxed them, and then, with every mass set to 25 u, melted the middle of the stack at 5000 K, held it at 3200 K for 4.5 ps, cooled it to 1400 K in 9 ps and then to 100 K, and relaxed it. r²SCAN at 500 eV (PAW, Γ point, dipole correction) then relaxed it for up to 12 steps, towards 0.12 eV/Å. Atoms tagged 0 stayed where the potentials put them, and those tagged 2 moved as one body. The undoped stacks' and crystalline oxides' values were calculated beforehand in the DFT code, with the same PAW files. A threshold shift is the vacuum step of a blank, which is the same stack with a layer of HfO₂, less this stack's.", "check_against_measurements": "This method missed its check: for six elements, differences between mean shifts were 0.32 V off, where 0.25 was allowed and predicting no change gives 0.44. That supports a large change's direction, and not its size. The other quantities are unchecked. No measured shift was compared for Zr.", "limits": "There is no silicon channel, gate metal or fixed charge, and the layer was put at the interface by hand. The potentials have no explicit long-range electrostatics. PET-MAD's energies favour large dipoles more than r²SCAN's do, so it probably exaggerates differences between layers. The slab's free faces can set its gap. The melt's height is fixed by an assumed volume for each oxide, which the added thickness mostly repeats.", "note": "This is one small glass. Its step scatters from glass to glass by 0.6 to 1.2 V, depending on the layer, so only the mean of many is a prediction. A state's shares are as the DFT code divides it among the atoms, and another division would give other shares.", "zero_of_the_shifts": "The blank only adds HfO₂ to HfO₂, which should shift nothing, yet its vacuum step lies 0.26 ± 0.05 V from that of the stack with no layer, for an unknown cause. So the zero of these shifts is unsure by about that much, and those from the blank were mostly more negative than the measured ones. This layer's mean shift is negative from the blank and positive from the stack with no layer, so the calculation doesn't show which way it moves a threshold.", "threshold_shift_of_all_cells_V": {"mean": -0.092, "standard_error": 0.071, "cells": 126, "mean_from_the_stack_with_no_layer": 0.18}, "r2SCAN": {"vacuum_step_hafnia_less_silica_eV": -1.083, "slab_gap_eV": 3.805, "highest_filled_state_shares": {"O": 0.95, "Si": 0.0, "Hf": 0.05, "Ta": 0.0, "Zr": 0.0}, "lowest_empty_state_shares": {"O": 0.34, "Si": 0.0, "Hf": 0.07, "Ta": 0.57, "Zr": 0.02}, "threshold_shift_V": 0.31, "largest_force_left_eV_per_angstrom": 0.084, "dopants": {"Ta": {"effective_coordination_number": 4.73, "oxygen_bond_angstrom": 1.929, "share_of_its_oxygens_on_Si": 0.04, "share_of_its_oxygens_on_Hf": 0.7}, "Zr": {"effective_coordination_number": 4.71, "oxygen_bond_angstrom": 2.041, "share_of_its_oxygens_on_Si": 0.2, "share_of_its_oxygens_on_Hf": 0.6}}, "Si_O_Si_bridges": 46, "oxygens_on_one_Si": 4, "O_O_bonds": 0}, "structure_from_the_learned_potentials": {"cell_angstrom": [10.5, 10.5, 30.0], "elements": "O O O O O O Si O O O O Si O Si O O O O O O Si Si O O O Si O O Si Si O O Si O O O Si Si O O O Si O Si O Si O O O O O Si Si Si O O Si Si O Si O Si O Si O O O Si O O O Si O O O Hf O O O Hf Hf Hf O O O Hf Hf O O O O O O O O O O O Hf O O Hf O Hf O Hf O O Hf Hf O O Hf O O Hf Hf Hf O O O O O Hf Hf Hf O O O O O O Hf O O O Hf Hf O O Hf Hf O O O Ta O Zr O Ta O O O O Zr O Ta O O O O O O O O O Ta O Ta O Ta", "tags": "100011010110110101000100011010111101001101001011100110001101101100100010121122221211212212122221111112212112212121122112222121111212211211122212111111111111111111111111111", "positions_angstrom": [[1.314, 7.732, 12.893], [0.661, 9.747, 8.287], [6.392, 0.08, 6.022], [7.056, 6.276, 7.912], [8.91, 1.092, 11.781], [6.58, 4.481, 9.818], [3.548, 4.322, 8.534], [8.682, 1.206, 14.995], [1.014, 5.761, 5.664], [0.716, 0.896, 10.122], [6.257, 7.407, 12.528], [2.032, 4.522, 5.963], [3.768, 6.767, 11.898], [6.548, 9.382, 10.031], [0.21, 8.219, 6.169], [8.504, 2.13, 9.557], [8.786, 9.761, 7.012], [3.594, 5.343, 9.768], [6.623, 9.384, 8.436], [3.448, 2.837, 9.181], [7.683, 5.137, 8.842], [4.841, 7.993, 11.98], [4.848, 4.446, 7.564], [6.923, 8.059, 6.086], [3.56, 4.6, 5.311], [10.303, 6.143, 9.664], [4.986, 4.474, 11.89], [0.083, 6.417, 8.075], [1.604, 10.193, 9.501], [8.781, 2.547, 8.036], [7.778, 8.642, 10.821], [2.362, 4.474, 11.996], [0.009, 1.002, 11.572], [4.179, 8.895, 13.138], [0.452, 0.403, 5.908], [10.292, 4.892, 12.633], [10.4, 6.648, 6.465], [6.131, 1.59, 6.589], [0.55, 4.76, 10.18], [8.877, 7.125, 12.775], [1.228, 3.154, 5.514], [0.814, 4.098, 11.675], [7.602, 1.926, 7.148], [0.953, 1.858, 6.475], [0.074, 7.439, 10.604], [5.069, 4.354, 5.958], [8.722, 5.866, 9.844], [1.964, 9.045, 10.568], [6.778, 2.606, 11.614], [2.431, 1.623, 7.084], [10.278, 2.245, 7.529], [8.877, 5.52, 13.052], [7.697, 1.553, 10.842], [3.51, 1.493, 8.276], [5.62, 2.829, 5.637], [5.017, 1.381, 7.743], [7.7, 8.134, 12.369], [6.489, 4.165, 11.414], [8.871, 6.285, 5.979], [3.651, 5.227, 11.387], [0.588, 2.498, 11.991], [7.275, 6.494, 6.32], [7.606, 4.916, 12.269], [0.819, 8.512, 11.596], [2.263, 4.556, 7.575], [8.531, 4.134, 7.904], [6.633, 0.426, 10.456], [10.399, 9.663, 6.841], [6.222, 5.468, 5.565], [3.064, 0.186, 9.086], [0.217, 9.962, 12.167], [7.186, 9.444, 6.901], [7.756, 9.388, 13.409], [4.084, 10.231, 24.677], [4.158, 1.416, 21.045], [9.303, 8.143, 20.601], [9.32, 2.585, 22.675], [7.58, 7.791, 24.631], [7.586, 10.234, 24.68], [5.831, 3.832, 24.259], [5.835, 2.797, 20.495], [7.583, 1.174, 23.154], [9.46, 9.758, 16.33], [2.037, 9.278, 18.389], [4.081, 2.538, 24.626], [7.471, 4.619, 15.992], [4.086, 6.418, 23.153], [9.333, 0.054, 22.866], [1.124, 4.237, 17.26], [4.08, 4.982, 24.685], [4.23, 0.034, 17.172], [2.326, 2.578, 22.674], [0.586, 4.978, 24.689], [9.328, 7.832, 22.674], [5.835, 0.055, 22.862], [5.967, 4.504, 19.143], [7.421, 0.566, 17.121], [0.629, 1.798, 21.002], [2.546, 2.565, 20.64], [7.472, 6.635, 20.889], [9.675, 4.213, 19.477], [5.836, 9.084, 24.252], [5.829, 2.582, 22.671], [4.02, 5.412, 19.476], [7.581, 4.983, 24.689], [9.304, 2.524, 20.529], [5.829, 5.62, 15.394], [0.576, 2.536, 24.63], [9.33, 3.833, 24.264], [5.713, 8.067, 20.536], [5.835, 5.303, 22.869], [5.92, 1.695, 18.727], [7.583, 6.422, 23.159], [5.156, 7.039, 18.789], [3.707, 2.385, 16.154], [2.337, 9.08, 24.252], [0.587, 6.416, 23.157], [7.395, 0.106, 19.273], [2.387, 6.816, 18.998], [2.342, 7.827, 22.667], [7.576, 2.54, 24.632], [4.09, 7.789, 24.625], [9.334, 5.306, 22.877], [2.034, 8.188, 20.534], [4.083, 1.169, 23.152], [0.936, 9.531, 16.783], [0.394, 9.273, 20.616], [7.524, 9.197, 20.834], [8.671, 5.224, 14.609], [0.591, 7.786, 24.624], [7.548, 1.332, 20.936], [2.334, 5.3, 22.867], [9.334, 9.085, 24.257], [5.903, 9.387, 18.886], [8.895, 3.323, 16.832], [0.584, 10.227, 24.682], [7.817, 5.26, 19.488], [4.047, 8.846, 18.14], [2.003, 4.402, 19.886], [2.331, 0.052, 22.863], [0.582, 1.168, 23.156], [2.332, 3.832, 24.259], [7.644, 3.782, 20.847], [5.836, 7.831, 22.667], [9.151, 1.353, 18.818], [2.111, 2.664, 17.081], [3.688, 4.764, 17.487], [2.781, 7.945, 14.158], [0.561, 6.669, 20.98], [5.443, 1.444, 16.755], [3.006, 5.925, 14.679], [0.138, 7.574, 16.864], [7.447, 8.332, 16.046], [9.426, 6.751, 19.044], [0.737, 5.527, 18.907], [4.18, 3.879, 20.8], [4.168, 5.909, 16.094], [6.309, 3.004, 16.121], [3.873, 9.015, 20.28], [5.957, 0.364, 15.171], [2.521, 1.989, 18.686], [3.918, 7.752, 16.341], [1.959, 9.373, 15.21], [8.741, 9.067, 18.676], [5.158, 8.726, 10.568], [4.186, 6.612, 21.105], [8.823, 7.801, 17.285], [0.711, 1.313, 16.672], [7.646, 10.068, 15.159], [7.856, 6.003, 17.408], [9.19, 1.546, 16.818]]}, "structure_after_r2SCAN": {"cell_angstrom": [10.5, 10.5, 30.0], "elements": "O O O O O O Si O O O O Si O Si O O O O O O Si Si O O O Si O O Si Si O O Si O O O Si Si O O O Si O Si O Si O O O O O Si Si Si O O Si Si O Si O Si O Si O O O Si O O O Si O O O Hf O O O Hf Hf Hf O O O Hf Hf O O O O O O O O O O O Hf O O Hf O Hf O Hf O O Hf Hf O O Hf O O Hf Hf Hf O O O O O Hf Hf Hf O O O O O O Hf O O O Hf Hf O O Hf Hf O O O Ta O Zr O Ta O O O O Zr O Ta O O O O O O O O O Ta O Ta O Ta", "tags": "100011010110110101000100011010111101001101001011100110001101101100100010121122221211212212122221111112212112212121122112222121111212211211122212111111111111111111111111111", "positions_angstrom": [[1.319, 7.749, 12.918], [0.661, 9.747, 8.287], [6.392, 0.08, 6.022], [7.056, 6.276, 7.912], [8.921, 1.06, 11.765], [6.576, 4.465, 9.805], [3.548, 4.322, 8.534], [8.653, 1.368, 15.161], [1.014, 5.761, 5.664], [0.736, 0.9, 10.134], [6.212, 7.576, 12.662], [2.032, 4.522, 5.963], [3.818, 6.774, 11.878], [6.539, 9.43, 10.049], [0.21, 8.219, 6.169], [8.533, 2.151, 9.566], [8.786, 9.761, 7.012], [3.561, 5.346, 9.766], [6.623, 9.384, 8.436], [3.448, 2.837, 9.181], [7.683, 5.137, 8.842], [4.799, 8.059, 12.026], [4.848, 4.446, 7.564], [6.923, 8.059, 6.086], [3.56, 4.6, 5.311], [10.285, 6.167, 9.668], [4.935, 4.416, 11.856], [0.083, 6.417, 8.075], [1.606, 10.189, 9.503], [8.781, 2.547, 8.036], [7.75, 8.736, 10.92], [2.305, 4.556, 12.024], [0.024, 1.017, 11.578], [4.048, 8.942, 13.154], [0.452, 0.403, 5.908], [10.185, 4.909, 12.643], [10.4, 6.648, 6.465], [6.131, 1.59, 6.589], [0.514, 4.782, 10.196], [8.82, 7.19, 12.861], [1.228, 3.154, 5.514], [0.76, 4.146, 11.7], [7.602, 1.926, 7.148], [0.953, 1.858, 6.475], [0.056, 7.45, 10.631], [5.069, 4.354, 5.958], [8.704, 5.895, 9.837], [1.963, 9.032, 10.563], [6.86, 2.652, 11.664], [2.431, 1.623, 7.084], [10.278, 2.245, 7.529], [8.779, 5.572, 13.074], [7.719, 1.58, 10.846], [3.51, 1.493, 8.276], [5.62, 2.829, 5.637], [5.017, 1.381, 7.743], [7.672, 8.259, 12.488], [6.461, 4.179, 11.405], [8.871, 6.285, 5.979], [3.626, 5.243, 11.388], [0.561, 2.534, 11.995], [7.275, 6.494, 6.32], [7.503, 5.058, 12.235], [0.825, 8.524, 11.611], [2.263, 4.556, 7.575], [8.531, 4.134, 7.904], [6.625, 0.493, 10.417], [10.399, 9.663, 6.841], [6.222, 5.468, 5.565], [3.064, 0.186, 9.086], [0.261, 9.986, 12.19], [7.186, 9.444, 6.901], [7.785, 9.5, 13.547], [3.983, 10.35, 24.853], [4.056, 1.538, 21.214], [9.204, 8.27, 20.779], [9.22, 2.703, 22.852], [7.48, 7.91, 24.808], [7.486, 10.352, 24.856], [5.731, 3.951, 24.436], [5.733, 2.906, 20.656], [7.482, 1.292, 23.33], [9.434, 9.972, 16.542], [1.958, 9.434, 18.531], [3.981, 2.657, 24.803], [7.396, 4.735, 16.109], [3.986, 6.537, 23.33], [9.233, 0.173, 23.042], [0.973, 4.424, 17.448], [3.98, 5.1, 24.861], [4.194, 0.115, 17.287], [2.226, 2.697, 22.85], [0.486, 5.096, 24.865], [9.228, 7.951, 22.85], [5.735, 0.174, 23.038], [5.862, 4.626, 19.307], [7.359, 0.709, 17.268], [0.527, 1.927, 21.177], [2.444, 2.693, 20.818], [7.38, 6.748, 21.046], [9.582, 4.346, 19.686], [5.735, 9.202, 24.428], [5.728, 2.7, 22.847], [3.915, 5.519, 19.662], [7.481, 5.101, 24.865], [9.203, 2.648, 20.707], [5.741, 5.814, 15.654], [0.476, 2.654, 24.806], [9.23, 3.951, 24.44], [5.626, 8.181, 20.706], [5.734, 5.421, 23.046], [5.83, 1.807, 18.872], [7.483, 6.54, 23.335], [5.039, 7.146, 18.933], [3.636, 2.476, 16.293], [2.236, 9.199, 24.428], [0.486, 6.534, 23.333], [7.298, 0.228, 19.428], [2.29, 6.95, 19.176], [2.242, 7.946, 22.843], [7.475, 2.658, 24.808], [3.99, 7.907, 24.801], [9.234, 5.424, 23.053], [1.938, 8.304, 20.72], [3.982, 1.288, 23.328], [0.899, 9.731, 16.908], [0.298, 9.393, 20.792], [7.43, 9.324, 21.015], [8.519, 5.223, 14.618], [0.491, 7.905, 24.8], [7.444, 1.453, 21.104], [2.234, 5.419, 23.043], [9.234, 9.203, 24.433], [5.808, 9.497, 19.075], [8.791, 3.462, 17.009], [0.484, 10.346, 24.859], [7.723, 5.373, 19.643], [3.952, 8.97, 18.316], [1.918, 4.535, 20.077], [2.231, 0.171, 23.039], [0.482, 1.286, 23.333], [2.232, 3.95, 24.436], [7.536, 3.906, 21.002], [5.735, 7.949, 22.843], [9.06, 1.488, 18.995], [2.098, 2.916, 17.271], [3.516, 4.809, 17.64], [2.692, 8.061, 14.272], [0.464, 6.797, 21.164], [5.371, 1.559, 16.884], [2.978, 6.044, 14.805], [0.09, 7.757, 17.007], [7.463, 8.495, 16.181], [9.341, 6.88, 19.215], [0.639, 5.656, 19.096], [4.088, 3.995, 20.982], [4.05, 6.03, 16.289], [6.207, 3.156, 16.272], [3.779, 9.118, 20.461], [5.925, 0.505, 15.291], [2.504, 2.17, 18.845], [3.746, 7.865, 16.525], [1.828, 9.497, 15.272], [8.635, 9.182, 18.848], [5.148, 8.79, 10.612], [4.104, 6.715, 21.274], [8.785, 7.932, 17.452], [0.679, 1.529, 16.886], [7.626, 10.235, 15.291], [7.832, 6.117, 17.526], [9.152, 1.691, 17.005]]}, "run_times": ["melt and quench of 2 cells with the learned potential PET-MAD, 64 runs (171 atoms): 2,105 to 7,622 s each on 4 vCPUs (AMD EPYC, Intel Xeon).", "r²SCAN relaxation, 127 runs (171 atoms): 131 to 678 s each on 16 vCPUs (AMD EPYC, Intel Xeon).", "HSE06 single point, 4 runs (171 atoms): 549 to 724 s each on 16 vCPUs (AMD EPYC)."]}